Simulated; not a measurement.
{"formula": "BiZnInS4", "space_group": "Imma", "property": "band gap", "method": {"name": "HSE06, without phonons or spin–orbit coupling, but for the values that name the coupling", "program": "dft", "known_error": "In our tests on 150 semiconductors to which it gave 1 to 4 eV, HSE06 missed the measured gap by 0.3 eV on average, and was up to about 1 eV too narrow in ionic ones."}, "notes": ["The change that spin–orbit coupling makes to the gap is from HSE06 made self-consistent with it.", "Coordinates of k are in the reciprocal axes of the conventional cell."], "structure": {"cell": {"a": 7.667, "b": 7.771, "c": 10.941}, "sites": [["Bi", "4c", 0.25, 0.25, 0.25], ["Zn", "4e", 0, 0.25, 0.6277], ["In", "4a", 0, 0, 0], ["S", "8h", 0, 0.0084, 0.7586], ["S", "8i", 0.2382, 0.25, 0.9949]], "relaxed_in": "r²SCAN", "starting_structure": "a calculated one from the Alexandria database"}, "values": {"band_gap_eV": 1.24, "gap_type": "indirect", "valence_top_at": "zone-boundary point k = (0, 0, 1)", "conduction_bottom_at": "Γ", "least_direct_gap_eV": 2.25, "least_direct_gap_at": "Γ", "band_gap_with_spin_orbit_eV": 1.2, "least_direct_gap_with_spin_orbit_eV": 2.23}, "ground_state": {"method": "r²SCAN", "program": "dft", "energy_above_hull_meV_per_atom": 71, "band_gap_eV": 0.82, "band_gap_with_spin_orbit_eV": 0.79, "magnetic_order": "none"}, "run_times": {"this_property": ["HSE06 single point with band energies (14 atoms, 48 k-points, bands at 4 k-points): 31 s on 16 vCPUs (AMD EPYC).", "HSE06 single point (14 atoms, 16 k-points): 13 s on 16 vCPUs (AMD EPYC).", "HSE06+SOC single point (14 atoms, 16 k-points): 56 s on 16 vCPUs (AMD EPYC).", "Together these used 27 vCPU-minutes."]}}